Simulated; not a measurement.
{"formula": "Li2Co(SO4)2", "space_group": "P2_1/c", "property": "dielectric response", "method": {"name": "r²SCAN+U (U = 2.3 eV on Co) finite displacements for the vibrations and the Born charges, by forces and Berry phases, and HSE06 perturbation theory for the electronic permittivity, at 0 K, in its magnetic order", "program": "dft", "known_error": "In our tests of this method on magnetic insulators in which HSE06 gave a value, most of them with a U, the electronic permittivity was typically 5% from the measured one (12 crystals, whose mean errors reached 10%), and the static one typically 7% (15, many measured at room temperature, whose mean errors reached 21%)."}, "notes": ["Perturbation theory here doesn't take r²SCAN with spin, so the electronic permittivity is HSE06's, on the same structure.", "The indices and the reflectance, at normal incidence, hold well below the gap and above the vibrations, and the polarisability is by Clausius and Mossotti's relation. A single permittivity is a mean over directions, and the single index and the reflectance follow from the mean electronic permittivity. The principal indices are listed lowest first, and the birefringence is their spread.", "Tensors have x along a and y in the plane of a and b, and a Born tensor is that of the atom at its site's listed position, with a row for each direction of the field. An element's sites are numbered in the structure's order.", "The listed frequencies are harmonic, at Γ and transverse, with each degenerate set given once. Stability away from Γ wasn't calculated.", "The remaining notes are on the crystal's structure and ground state.", "In our tests on oxides, the gap in r²SCAN with a U missed measured ones by 0.5 eV on average, and was about as often too wide as too narrow.", "r²SCAN+U can choose the wrong magnetic order, or give one to a crystal that really has none."], "values": {"static_permittivity": 5.8, "electronic_permittivity": 2.49, "ionic_permittivity": 3.31, "refractive_index": 1.58, "principal_refractive_indices": [1.57, 1.576, 1.583], "birefringence": 0.013, "reflectance_below_the_gap": 0.05, "electronic_polarisability_Å3_per_formula_unit": 11.9, "static_permittivity_tensor": [[6.24, 0, 0.13], [0, 5.67, 0], [0.13, 0, 5.5]], "electronic_permittivity_tensor": [[2.51, 0, 0], [0, 2.49, 0], [0, 0, 2.47]], "born_charges_e": [{"site": "Li", "mean": 1.11, "tensor": [[1.11, 0, -0.05], [-0.11, 1.14, -0.03], [-0.04, -0.02, 1.08]]}, {"site": "Co", "mean": 2.43, "tensor": [[2.44, 0.15, 0.22], [-0.06, 2.51, -0.41], [-0.14, 0.21, 2.35]]}, {"site": "S", "mean": 3.71, "tensor": [[3.9, 0.11, -0.24], [-0.27, 3.56, -0.28], [0.25, -0.42, 3.66]]}, {"site": "O1", "mean": -1.41, "tensor": [[-0.94, -0.09, -0.01], [-0.08, -1.53, -0.49], [-0.07, -0.49, -1.77]]}, {"site": "O2", "mean": -1.53, "tensor": [[-1.11, -0.23, 0], [-0.41, -2.1, -0.66], [-0.13, -0.77, -1.38]]}, {"site": "O3", "mean": -1.53, "tensor": [[-1.83, -0.38, 0.79], [-0.34, -1.18, 0.39], [0.7, 0.41, -1.57]]}, {"site": "O4", "mean": -1.56, "tensor": [[-2.35, -0.13, -0.6], [-0.21, -1.14, -0.19], [-0.65, -0.23, -1.2]]}], "infrared_active_frequencies_cm-1": [78, 120, 134, 138, 143, 158, 177, 184, 185, 210, 212, 228, 241, 277, 288, 331, 347, 373, 384, 429, 432, 459, 467, 503, 522, 609, 614, 628, 634, 651, 667, 1003, 1009, 1078, 1085, 1089, 1097, 1182, 1184], "permittivity_that_each_adds": [0.06, 0.11, 0.07, 0.05, 0.07, 0.17, 0.09, 0.17, 0.05, 0.23, 0.0, 0.03, 0.14, 0.24, 0.17, 0.0, 0.47, 0.29, 0.0, 0.17, 0.03, 0.0, 0.01, 0.02, 0.01, 0.02, 0.01, 0.06, 0.06, 0.0, 0.0, 0.01, 0.0, 0.12, 0.18, 0.12, 0.02, 0.02, 0.05], "other_optical_frequencies_cm-1": [117, 122, 132, 150, 152, 158, 162, 195, 198, 218, 226, 268, 322, 328, 373, 375, 460, 461, 465, 473, 481, 501, 605, 610, 631, 635, 653, 657, 1009, 1009, 1058, 1069, 1082, 1181, 1197, 1247], "highest_polar_longitudinal_frequency_cm-1": 1249}, "structure": {"cell": {"a": 4.969, "b": 8.075, "c": 8.767, "beta": 121.43}, "sites": [["Li", "4e", 0.0057, 0.1342, 0.6008], ["Co", "2a", 0, 0, 0], ["S", "4e", 0.3377, 0.6966, 0.3022], ["O", "4e", 0.184, 0.5809, 0.1523], ["O", "4e", 0.2035, 0.6339, 0.7463], ["O", "4e", 0.2866, 0.6486, 0.4484], ["O", "4e", 0.318, 0.1997, 0.1267]], "relaxed_in": "r²SCAN+U (U = 2.3 eV on Co)", "starting_structure": "a calculated one from the Materials Project"}, "ground_state": {"method": "r²SCAN+U", "program": "dft", "energy_above_hull_meV_per_atom": 0, "magnetic_order": "antiferromagnetic"}, "notes_on_the_results": {"notes": ["Of the 3.31 that the ions add to the mean permittivity, 0.47 comes from the vibration at 347 cm⁻¹ (kinetic energy 79% Li and 17% O) and 0.29 from that at 373 cm⁻¹ (81% Li and 15% O). The lowest vibration that adds 0.1 or more is at 120 cm⁻¹ (63% O and 25% Co), and adds 0.11. The polar vibrations' mean frequency, weighted by what each adds and taken over inverse squares, is 243 cm⁻¹. That leaves out those under 120 cm⁻¹, which together add only 0.06.", "The lowest optical vibration's kinetic energy is 57% O, 27% Co and 13% S, and the highest one's 58% O and 42% S.", "The structure's symmetry forbids piezoelectricity.", "For comparison, the crystal was relaxed again and calculated wholly in PBEsol, with a U of 3.32 eV on Co. Its volume there is 0.3% larger. Its gap on the k-mesh is then 3.05 eV. That gives a mean electronic permittivity of 2.75 and a static one of 6.39, with the lowest vibration at 78 cm⁻¹. That relaxation, and any run in PBEsol with phonons or Berry phases, count in this record's times, but not in its values."]}, "run_times": {"this_property": ["r²SCAN+U finite-difference Γ-point phonons with their ground state (26 atoms, 45 k-points, spin-polarised): 2.2 h on 16 vCPUs (AMD EPYC).", "r²SCAN+U single point with Berry-phase polarisation, 40 runs (26 atoms, 45 k-points, spin-polarised): 14 to 26 s each on 16 vCPUs (AMD EPYC), summing to 14 min.", "HSE06 single point (26 atoms, 8 k-points, spin-polarised): 3.4 min on 16 vCPUs (AMD EPYC).", "HSE06 DFPT permittivity and Born charges with their ground state (26 atoms, 8 k-points, further k-points of its own for the field's response, spin-polarised): 6.5 min on 16 vCPUs (AMD EPYC).", "PBEsol+U single point, 3 runs (26 atoms, spin-polarised): from 10 s (45 k-points) to 27 s (144 k-points) on 16 vCPUs (AMD EPYC), summing to 49 s.", "PBEsol+U search for the lowest filling of the orbitals (26 atoms, 12 k-points, spin-polarised, light settings): 49 s on 4 vCPUs (AMD EPYC).", "PBEsol+U relaxation (26 atoms, 45 k-points, spin-polarised, 6 steps): 12 s on 16 vCPUs (AMD EPYC).", "PBEsol+U single point with band energies, 2 runs (26 atoms, 144 k-points, spin-polarised): 31 s (bands at 45 k-points) and 48 s (bands at 125 k-points) on 16 vCPUs (AMD EPYC).", "PBEsol+U DFPT Γ-point phonons, permittivity and Born charges with their ground state (26 atoms, 45 k-points, spin-polarised): 46 min on 16 vCPUs (AMD EPYC).", "Together these used 55 vCPU-hours."]}}